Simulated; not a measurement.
{"material": "amorphous SiO₂/largely crystalline HfO₂ with an oxide layer of 75% La and 25% Ga", "family": "dipole layers between amorphous silica and largely crystalline hafnia", "design": {"dopant": "La", "codopant": "Ga", "share": 25}, "added_cations_1e14_per_cm2": {"Ga": 1.81, "La": 5.44}, "method": "Learned potentials made this structure. NEP89 quenched the two films, and PET-MAD relaxed them, and then, with every mass set to 25 u, melted the middle of the stack at 5000 K, held it at 3200 K for 4.5 ps, cooled it to 1400 K in 9 ps and then to 100 K, and relaxed it. r²SCAN at 500 eV (PAW, Γ point, dipole correction) then relaxed it for up to 12 steps, towards 0.12 eV/Å. Atoms tagged 0 stayed where the potentials put them, and those tagged 2 moved as one body. The undoped stacks' and crystalline oxides' values were calculated beforehand in the DFT code, with the same PAW files. A threshold shift is the vacuum step of a blank, which is the same stack with a layer of HfO₂, less this stack's.", "check_against_measurements": "This method missed its check: for six elements, differences between mean shifts were 0.32 V off, where 0.25 was allowed and predicting no change gives 0.44. That supports a large change's direction, and not its size. The other quantities are unchecked. No measured shift was compared for Ga.", "limits": "There is no silicon channel, gate metal or fixed charge, and the layer was put at the interface by hand. The potentials have no explicit long-range electrostatics. PET-MAD's energies favour large dipoles more than r²SCAN's do, so it probably exaggerates differences between layers. The slab's free faces can set its gap. The melt's height is fixed by an assumed volume for each oxide, which the added thickness mostly repeats.", "note": "This is one small glass. Its step scatters from glass to glass by 0.6 to 1.2 V, depending on the layer, so only the mean of many is a prediction. A state's shares are as the DFT code divides it among the atoms, and another division would give other shares.", "zero_of_the_shifts": "The blank only adds HfO₂ to HfO₂, which should shift nothing, yet its vacuum step lies 0.26 ± 0.05 V from that of the stack with no layer, for an unknown cause. So the zero of these shifts is unsure by about that much, and those from the blank were mostly more negative than the measured ones.", "threshold_shift_of_all_cells_V": {"mean": -0.557, "standard_error": 0.062, "cells": 128, "mean_from_the_stack_with_no_layer": -0.292}, "r2SCAN": {"vacuum_step_hafnia_less_silica_eV": -1.128, "slab_gap_eV": 4.284, "highest_filled_state_shares": {"Si": 0.0, "O": 0.95, "Hf": 0.05, "La": 0.0, "Ga": 0.0}, "lowest_empty_state_shares": {"Si": 0.04, "O": 0.5, "Hf": 0.28, "La": 0.1, "Ga": 0.07}, "threshold_shift_V": -0.565, "largest_force_left_eV_per_angstrom": 0.118, "dopants": {"Ga": {"effective_coordination_number": 3.95, "oxygen_bond_angstrom": 1.844, "share_of_its_oxygens_on_Si": 0.25, "share_of_its_oxygens_on_Hf": 0.5}, "La": {"effective_coordination_number": 5.15, "oxygen_bond_angstrom": 2.397, "share_of_its_oxygens_on_Si": 0.55, "share_of_its_oxygens_on_Hf": 0.69}}, "Si_O_Si_bridges": 38, "oxygens_on_one_Si": 20, "O_O_bonds": 0}, "structure_from_the_learned_potentials": {"cell_angstrom": [10.5, 10.5, 29.0], "elements": "Si O O O O O Si O O O O O Si Si O Si O O O Si O O O Si O Si Si Si O O Si Si O Si Si Si O O O Si Si O Si O O Si O O O O O Si O Si O O O O Si O Si O Si O O O O O O O O O O O O O O O Hf Hf O O O O O Hf Hf Hf Hf O O O O O O O Hf O Hf Hf O Hf O Hf Hf O O O O O Hf O O O O O O Hf O O O Hf O O Hf Hf O Hf O O Hf O Hf Hf O Hf O O O O O O Hf Hf O O La La O O O La O La O O Ga O O La Ga O La O", "tags": "11011111001111111000010010000111011000100000100000101010101000101110011111122212122121211121221121222221222111211212211212111112221221221112221111111111111111111111", "positions_angstrom": [[10.121, 1.123, 11.783], [6.356, 3.592, 17.876], [5.498, 1.942, 7.706], [5.854, 8.393, 13.714], [0.178, 2.422, 12.724], [3.518, 8.094, 9.6], [2.527, 6.858, 9.302], [2.602, 1.899, 14.017], [8.62, 5.064, 6.606], [3.021, 6.167, 7.913], [7.805, 2.536, 16.148], [5.12, 1.187, 15.138], [4.941, 8.112, 10.355], [4.459, 8.816, 13.045], [4.71, 4.044, 10.858], [1.699, 2.929, 13.042], [5.591, 3.831, 15.044], [2.45, 4.68, 5.704], [6.457, 4.384, 7.935], [3.416, 8.642, 6.167], [3.221, 0.674, 7.346], [8.298, 5.78, 9.121], [1.993, 8.897, 6.963], [6.089, 3.212, 6.884], [1.509, 4.274, 13.877], [8.752, 9.887, 7.228], [2.376, 6.126, 6.398], [6.188, 8.374, 7.718], [5.011, 3.895, 5.88], [3.948, 1.683, 9.855], [4.055, 5.46, 11.374], [4.213, 7.936, 16.497], [9.232, 0.253, 5.929], [4.136, 1.305, 13.854], [10.385, 0.223, 16.721], [0.744, 7.982, 7.49], [3.233, 3.182, 7.699], [9.786, 8.64, 7.401], [1.048, 7.472, 9.025], [7.53, 5.58, 7.722], [8.826, 3.444, 6.508], [0.48, 1.343, 7.546], [0.002, 1.269, 5.987], [3.533, 9.895, 5.137], [5.164, 6.63, 11.037], [3.462, 3.5, 6.1], [7.404, 2.807, 6.036], [4.726, 8.61, 7.101], [8.807, 0.345, 8.548], [3.287, 2.171, 5.193], [4.076, 6.629, 15.545], [3.953, 1.818, 8.248], [3.145, 7.892, 13.255], [2.821, 0.724, 5.74], [8.681, 0.707, 12.35], [9.991, 2.781, 5.58], [2.487, 2.963, 11.629], [9.069, 2.975, 8.05], [6.668, 3.708, 16.197], [6.768, 6.92, 7.3], [9.789, 1.638, 8.607], [0.836, 6.633, 6.56], [4.011, 2.619, 11.187], [7.237, 9.408, 7.054], [3.796, 10.232, 13.587], [10.085, 1.866, 10.216], [4.75, 1.916, 12.472], [3.229, 7.18, 5.486], [1.272, 0.677, 5.226], [2.956, 8.95, 16.392], [9.462, 6.643, 17.843], [6.115, 8.503, 9.328], [8.796, 5.478, 20.15], [8.868, 2.182, 20.109], [6.544, 0.359, 17.91], [10.032, 5.471, 23.814], [1.975, 5.476, 23.853], [7.543, 3.728, 22.045], [7.75, 9.133, 18.338], [0.827, 0.221, 23.434], [4.845, 9.213, 11.509], [10.069, 3.72, 21.856], [1.976, 8.97, 23.853], [7.23, 5.279, 16.294], [4.776, 5.482, 23.795], [7.813, 2.04, 18.374], [3.407, 8.975, 22.318], [10.104, 3.823, 19.802], [2.362, 1.892, 18.391], [3.66, 9.061, 20.083], [4.778, 1.982, 23.796], [0.82, 5.408, 20.043], [10.069, 7.222, 21.857], [4.818, 7.227, 21.836], [6.213, 1.996, 19.829], [3.596, 1.935, 20.183], [8.66, 5.478, 22.341], [1.635, 5.324, 16.157], [8.659, 1.978, 22.341], [0.827, 7.223, 23.435], [7.545, 7.23, 22.045], [6.068, 0.23, 23.428], [4.776, 8.98, 23.792], [9.831, 7.552, 15.986], [0.828, 3.722, 23.436], [2.289, 0.222, 22.035], [4.817, 3.726, 21.84], [1.095, 1.356, 16.722], [2.697, 5.804, 10.525], [3.7, 3.5, 18.159], [6.069, 3.729, 23.428], [0.45, 9.204, 17.021], [8.949, 8.745, 19.901], [7.216, 5.48, 23.858], [8.292, 8.76, 16.421], [2.291, 3.726, 22.038], [10.032, 8.978, 23.813], [2.388, 6.102, 14.413], [8.979, 3.829, 18.074], [1.978, 1.972, 23.853], [7.81, 5.422, 12.698], [6.069, 7.23, 23.425], [6.185, 5.382, 19.716], [9.57, 5.69, 15.096], [5.23, 7.258, 19.758], [7.653, 5.49, 18.296], [1.005, 7.521, 14.724], [3.408, 1.975, 22.321], [7.219, 1.982, 23.863], [7.541, 0.232, 22.046], [4.985, 3.685, 19.68], [7.216, 8.981, 23.859], [3.407, 5.477, 22.321], [2.334, 9.234, 18.395], [2.288, 7.225, 22.034], [8.659, 8.981, 22.339], [1.4, 7.655, 19.006], [6.835, 7.329, 18.352], [3.914, 0.407, 17.975], [4.816, 0.228, 21.84], [10.036, 1.972, 23.809], [10.067, 0.218, 21.854], [10.185, 7.101, 19.773], [5.069, 0.293, 19.784], [0.736, 10.488, 11.963], [3.869, 5.37, 12.976], [1.417, 9.654, 13.96], [9.069, 4.66, 10.829], [4.08, 7.385, 18.054], [10.425, 5.896, 11.974], [1.016, 3.349, 18.458], [7.864, 9.98, 14.173], [3.798, 5.513, 20.196], [2.381, 5.493, 18.327], [6.212, 9.138, 19.858], [1.502, 0.298, 19.155], [9.335, 6.319, 13.331], [9.144, 0.54, 17.763], [9.94, 0.189, 15.139], [10.421, 3.753, 15.96], [5.153, 0.144, 16.624], [9.013, 8.037, 14.003], [6.094, 5.92, 14.103], [5.527, 8.873, 16.354]]}, "structure_after_r2SCAN": {"cell_angstrom": [10.5, 10.5, 29.0], "elements": "Si O O O O O Si O O O O O Si Si O Si O O O Si O O O Si O Si Si Si O O Si Si O Si Si Si O O O Si Si O Si O O Si O O O O O Si O Si O O O O Si O Si O Si O O O O O O O O O O O O O O O Hf Hf O O O O O Hf Hf Hf Hf O O O O O O O Hf O Hf Hf O Hf O Hf Hf O O O O O Hf O O O O O O Hf O O O Hf O O Hf Hf O Hf O O Hf O Hf Hf O Hf O O O O O O Hf Hf O O La La O O O La O La O O Ga O O La Ga O La O", "tags": "11011111001111111000010010000111011000100000100000101010101000101110011111122212122121211121221121222221222111211212211212111112221221221112221111111111111111111111", "positions_angstrom": [[10.104, 1.258, 11.74], [6.263, 3.894, 17.706], [5.498, 1.942, 7.706], [5.796, 8.585, 13.59], [0.151, 2.594, 12.632], [3.502, 8.157, 9.53], [2.52, 6.91, 9.274], [2.592, 2.082, 13.92], [8.62, 5.064, 6.606], [3.021, 6.167, 7.913], [7.753, 2.877, 16.001], [5.145, 1.419, 14.988], [4.907, 8.216, 10.306], [4.404, 9.013, 12.926], [4.674, 4.172, 10.746], [1.672, 3.097, 12.954], [5.503, 4.083, 14.889], [2.45, 4.68, 5.704], [6.457, 4.384, 7.935], [3.416, 8.642, 6.167], [3.221, 0.674, 7.346], [8.313, 5.797, 9.103], [1.993, 8.897, 6.963], [6.089, 3.212, 6.884], [1.462, 4.445, 13.77], [8.752, 9.887, 7.228], [2.376, 6.126, 6.398], [6.188, 8.374, 7.718], [5.011, 3.895, 5.88], [3.931, 1.727, 9.849], [4.024, 5.563, 11.322], [4.154, 8.215, 16.316], [9.232, 0.253, 5.929], [4.127, 1.505, 13.744], [10.288, 0.564, 16.516], [0.744, 7.982, 7.49], [3.233, 3.182, 7.699], [9.786, 8.64, 7.401], [1.034, 7.494, 9.02], [7.53, 5.58, 7.722], [8.826, 3.444, 6.508], [0.48, 1.343, 7.546], [0.002, 1.269, 5.987], [3.533, 9.895, 5.137], [5.12, 6.755, 11.033], [3.462, 3.5, 6.1], [7.404, 2.807, 6.036], [4.726, 8.61, 7.101], [8.807, 0.345, 8.548], [3.287, 2.171, 5.193], [4.003, 6.88, 15.416], [3.953, 1.818, 8.248], [3.107, 8.078, 13.132], [2.821, 0.724, 5.74], [8.618, 0.918, 12.217], [9.991, 2.781, 5.58], [2.456, 3.108, 11.536], [9.069, 2.975, 8.05], [6.58, 4.014, 16.041], [6.768, 6.92, 7.3], [9.789, 1.638, 8.607], [0.836, 6.633, 6.56], [3.98, 2.754, 11.102], [7.237, 9.408, 7.054], [3.786, 10.434, 13.485], [10.126, 1.934, 10.174], [4.755, 2.105, 12.38], [3.229, 7.18, 5.486], [1.272, 0.677, 5.226], [2.918, 9.26, 16.167], [9.342, 6.989, 17.685], [6.125, 8.545, 9.316], [8.687, 5.834, 19.97], [8.769, 2.535, 19.929], [6.479, 0.675, 17.743], [9.917, 5.83, 23.625], [1.86, 5.836, 23.664], [7.428, 4.088, 21.856], [7.648, 9.442, 18.166], [0.712, 0.58, 23.245], [4.781, 9.384, 11.387], [9.954, 4.08, 21.667], [1.861, 9.329, 23.664], [7.104, 5.597, 16.124], [4.662, 5.842, 23.606], [7.729, 2.362, 18.203], [3.292, 9.335, 22.13], [10.002, 4.174, 19.621], [2.28, 2.225, 18.188], [3.547, 9.404, 19.899], [4.663, 2.341, 23.608], [0.714, 5.764, 19.871], [9.954, 7.582, 21.668], [4.703, 7.587, 21.647], [6.107, 2.32, 19.652], [3.484, 2.279, 19.991], [8.545, 5.838, 22.152], [1.525, 5.58, 16.01], [8.544, 2.338, 22.152], [0.712, 7.582, 23.246], [7.43, 7.59, 21.856], [5.953, 0.59, 23.239], [4.662, 9.339, 23.604], [9.747, 7.828, 15.826], [0.714, 4.081, 23.246], [2.174, 0.582, 21.846], [4.702, 4.085, 21.651], [1.011, 1.692, 16.522], [2.654, 5.888, 10.512], [3.617, 3.83, 17.972], [5.954, 4.089, 23.239], [0.406, 9.55, 16.734], [8.841, 9.088, 19.731], [7.102, 5.84, 23.669], [8.238, 9.083, 16.262], [2.176, 4.085, 21.849], [9.917, 9.338, 23.624], [2.326, 6.299, 14.281], [8.886, 4.186, 17.905], [1.864, 2.331, 23.664], [7.837, 5.63, 12.569], [5.954, 7.589, 23.236], [6.088, 5.704, 19.53], [9.478, 5.955, 14.967], [5.13, 7.587, 19.582], [7.548, 5.83, 18.121], [0.943, 7.726, 14.578], [3.294, 2.334, 22.132], [7.105, 2.341, 23.674], [7.426, 0.591, 21.858], [4.89, 4.014, 19.497], [7.102, 9.341, 23.67], [3.292, 5.837, 22.132], [2.264, 9.554, 18.189], [2.174, 7.585, 21.845], [8.544, 9.34, 22.15], [1.266, 8.004, 18.763], [6.722, 7.657, 18.177], [3.834, 0.733, 17.78], [4.701, 0.588, 21.651], [9.922, 2.332, 23.62], [9.952, 0.578, 21.665], [10.086, 7.447, 19.596], [4.967, 0.626, 19.613], [0.696, 10.621, 11.96], [3.827, 5.484, 12.911], [1.414, 9.878, 13.974], [9.177, 4.744, 10.817], [3.966, 7.73, 17.889], [10.466, 6.123, 11.903], [0.927, 3.668, 18.306], [7.772, 10.244, 14.024], [3.707, 5.863, 20.009], [2.28, 5.818, 18.154], [6.102, 9.473, 19.68], [1.434, 0.616, 18.936], [9.324, 6.592, 13.195], [9.084, 0.878, 17.587], [9.83, 0.565, 14.948], [10.303, 3.992, 15.804], [5.102, 0.405, 16.477], [8.947, 8.292, 13.868], [6.055, 6.15, 13.909], [5.479, 9.14, 16.217]]}, "run_times": ["melt and quench of 2 cells with the learned potential PET-MAD, 64 runs (164 atoms): 2,234 to 7,259 s each on 4 vCPUs (AMD EPYC, Intel Xeon).", "r²SCAN relaxation, 128 runs (164 atoms): 120 to 1,363 s each on 16 vCPUs (AMD EPYC, Intel Xeon).", "HSE06 single point, 4 runs (164 atoms): 431 to 812 s each on 16 vCPUs (AMD EPYC, Intel Xeon)."]}